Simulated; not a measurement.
{"formula": "LiClO4", "space_group": "Pnma", "property": "relaxed structure and formation energy", "method": {"name": "r²SCAN", "program": "dft", "known_error": "On oxides and halides in our tests, it missed measured formation enthalpies by 0.07 eV per atom and volumes by 1% on average. Its competing phases and elements may have used any of our builds. Put on one zero, their energies agreed within 0.13 meV per atom in nine of ten, but about one magnetic run in fifty ended in another state."}, "notes": ["A learned potential took the relaxation's first steps, and DFT finished it. No distortion of lower symmetry was looked for, except any that an order of spins or orbitals brings, so the crystal may be unstable against one.", "The hull is built from a list of measured and predicted phases of these elements, in the same method. Most of those were relaxed by a learned potential and then loosely by DFT, which in a few left the potential's cell as it was.", "A label such as O1 counts that element's sites, in the structure's order.", "The formation energy is relative to bcc Li, Cl₂ molecules and O₂ molecules.", "The gap in r²SCAN is typically 20 to 30% too narrow, by our tests."], "caution": "Some of these results are doubtful; see the notes after them.", "values": {"formation_energy_eV_per_atom": -0.646, "energy_above_hull_meV_per_atom": 64, "cohesive_energy_eV_per_atom": 3.02, "band_gap_eV": 7.0, "gap_is_direct": false, "least_direct_gap_eV": 7.04, "density_g_per_cm3": 2.5, "volume_Å3_per_atom": 11.79, "magnetic_order": "none", "dimensions_of_bonding": 3, "is_polar": false, "nearest_neighbours_Å": {"Cl–O": 1.44, "Li–O": 1.99}, "neighbours": {"Li": "6 O (2 at 1.99, 2 at 2.14 and 2 at 2.37 Å) [LiO₆ octahedron, uneven bonds, angles 77 to 103°]", "Cl": "4 O (2 at 1.44, 1 at 1.45 and 1 at 1.46 Å)", "O1": "1 Cl at 1.45 Å and 2 Li at 2.37 Å", "O2": "1 Cl at 1.46 Å and 2 Li at 2.14 Å", "O3": "1 Cl at 1.44 Å and 1 Li at 1.99 Å"}, "shortest_distances_of_other_pairs_Å": {"Li–Li": 3.39}, "lowest_mixture_of_other_formulas": [{"formula": "O2", "space_group": "C2/m", "share_of_atoms": 0.667, "formation_energy_eV_per_atom": -0.028, "structure_is_from": "the Materials Project"}, {"formula": "LiCl", "space_group": "Fm-3m", "share_of_atoms": 0.333, "formation_energy_eV_per_atom": -2.071, "structure_is_from": "the Materials Project"}], "energy_above_that_mixture_meV_per_atom": 64}, "measured": ["Measured at an unlisted temperature: a = 8.657 Å, b = 6.913 Å and c = 4.832 Å (Wickleder, Zeitschrift für anorganische und allgemeine Chemie 629, 1466, 2003; COD 1536552). The relaxed volume is 2.1% smaller. In the measured cell, the relaxed fractional coordinates put every atom within 0.05 Å of its measured place.", "The measured enthalpy of formation is −0.657 eV per atom, at 298 K, by solution calorimetry, taken here to be of the form with space group Pnma (Gilliland and Johnson, Journal of Research of the National Bureau of Standards Section A: Physics and Chemistry, 1961).", "A measured enthalpy of formation is usually for about 298 K, and from the elements in their standard states. It includes zero-point motion and the heat that the compound and its elements take up from 0 K, which a calculated formation energy leaves out.", "Measured: density 2.428 g/cm³ (orthorhombic).", "Measured: density 2420 kg/m³.", "Measured: formation enthalpy -381 kJ/mol (298.15 K).", "Measured: formation enthalpy -381 kJ/mol (298.15 K, evaluated thermochemical table).", "Measured: formation enthalpy -380 kJ/mol (single crystal).", "Measured: volume 12.05 Å³/atom (diffraction)."], "structure": {"cell": {"a": 8.653, "b": 6.776, "c": 4.826}, "sites": [["Li", "4a", 0, 0, 0], ["Cl", "4c", 0.1823, 0.25, 0.4642], ["O", "4c", 0.1301, 0.25, 0.7487], ["O", "4c", 0.3508, 0.25, 0.4545], ["O", "8d", 0.128, 0.0746, 0.3274]], "relaxed_in": "r²SCAN", "before_relaxation": {"source": "a measured one from the Crystallography Open Database", "space_group": "Pnma", "cell": {"a": 8.657, "b": 6.913, "c": 4.832}, "sites": [["Li", "4a", 0, 0, 0], ["Cl", "4c", 0.1826, 0.25, 0.4581], ["O", "4c", 0.129, 0.25, 0.7395], ["O", "4c", 0.3499, 0.25, 0.4533], ["O", "8d", 0.1291, 0.0793, 0.3211]]}}, "notes_on_the_results": {"notes": ["Through its 6 O, Li shares edges with 2 Li, and corners with 6 Cl. Through its 4 O, Cl shares corners with 6 Li.", "Learned potentials relaxed some other structures of this formula and put them higher, and DFT didn't calculate them, so one may still be lower. The nearest are in space groups Cmcm and I-42m, and are estimated to lie about 25 and 60 meV per atom higher.", "The relaxed crystal is itself among the listed phases, one from the Materials Project, and the Materials Project or the COD lists a sample in its space group.", "No moments survive from a start with parallel spins.", "The band gap is indirect, from the zone-boundary point k = (0, 0.5, 0) to Γ. The least direct gap lies at Γ. Here k is in the reciprocal axes of the conventional cell."]}, "run_times": {"relaxation_and_ground_state": ["The learned potential PET-MAD, first guess at the structure, which DFT may not use (24 atoms): 15 s on 4 vCPUs (AMD EPYC).", "r²SCAN single point (24 atoms, 36 k-points, spin-polarised): 18 s on 4 vCPUs (AMD EPYC).", "r²SCAN single point (24 atoms, 144 k-points): 7 s on 16 vCPUs (AMD EPYC).", "r²SCAN relaxation (24 atoms, 36 k-points, 6 steps): 9 s on 16 vCPUs (AMD EPYC).", "r²SCAN single point with band energies (24 atoms, 36 k-points, bands at 69 k-points): 15 s on 16 vCPUs (AMD EPYC).", "r²SCAN single point with band energies (24 atoms, 36 k-points, bands at 16 k-points): 13 s on 4 vCPUs (AMD EPYC).", "Together these used 11 vCPU-minutes."]}}